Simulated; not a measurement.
{"formula": "Li3Nb4O12", "space_group": "P1", "property": "piezoelectric response", "method": {"name": "r²SCAN, from the Berry phases and stresses of strained cells, the Born charges and the vibrations at Γ, at 0 K, with those charges from Berry phases, and with the electronic permittivity in HSE06, in its magnetic order", "program": "dft", "known_error": "In our tests of r²SCAN on three crystals like wurtzite, d₃₃ was 2 to 20% from the measured one, and a soft crystal's coefficients, or those whose electrons' and atoms' parts largely cancel, can be much further off; none of those tests was on a magnet."}, "notes": ["Perturbation theory here doesn't take r²SCAN with spin, so the electronic permittivity, on which k² and g rest in part, is HSE06's. In our tests HSE06's electronic permittivity was 5% below the measured one in MnO, and 7 to 25% below PBEsol+U's in four oxides.", "The coefficients are the independent ones of one domain, in Voigt's notation, with x along a and y in the plane of a and b. e is for a held strain, and d for a free crystal. Both change sign in the inverted crystal.", "The remaining notes are on the crystal's structure and ground state.", "Where the moments lie on non-metals, the gap in r²SCAN can be far narrower than a hybrid functional's.", "r²SCAN can choose the wrong magnetic order, or give one to a crystal that really has none."], "caution": "The crystal's structure or ground state is in some doubt; see the notes after the results.", "structure": {"cell": {"a": 5.143, "b": 5.173, "c": 9.713, "alpha": 75.17, "beta": 75.68, "gamma": 60.61}, "sites": [["Li", "1a", 0, 0, 0], ["Li", "1a", 0.2585, 0.2605, 0.241], ["Li", "1a", 0.7341, 0.7716, 0.742], ["Nb", "1a", 0.0667, 0.1507, 0.6737], ["Nb", "1a", 0.34, 0.3749, 0.9183], ["Nb", "1a", 0.6149, 0.6181, 0.1674], ["Nb", "1a", 0.8779, 0.8717, 0.404], ["O", "1a", 0.0701, 0.4904, 0.5645], ["O", "1a", 0.0905, 0.7402, 0.8201], ["O", "1a", 0.2408, 0.8651, 0.3079], ["O", "1a", 0.3357, 0.1062, 0.8184], ["O", "1a", 0.3515, 0.5953, 0.0679], ["O", "1a", 0.4883, 0.8896, 0.5726], ["O", "1a", 0.6011, 0.9837, 0.0634], ["O", "1a", 0.6084, 0.2311, 0.3081], ["O", "1a", 0.7255, 0.3588, 0.8178], ["O", "1a", 0.8617, 0.6032, 0.3104], ["O", "1a", 0.8645, 0.0647, 0.5706], ["O", "1a", 0.9879, 0.3522, 0.066]], "relaxed_in": "r²SCAN", "starting_structure": "a calculated one from the Alexandria database"}, "values": {"largest_longitudinal_e_C_per_m2": 5.06, "largest_longitudinal_d_pC_per_N": 50.0, "largest_shear_d_pC_per_N": 107, "size_of_hydrostatic_d_pC_per_N": 10.6, "largest_longitudinal_g_mV_m_per_N": 92.5, "largest_thickness_coupling_k2_percent": 36.1, "largest_shear_thickness_coupling_k2_percent": 55.1, "largest_clamped_film_e31f_C_per_m2": 5.28, "largest_harvesting_figure_GPa": 43.7, "e_C_per_m2": {"e11": -1.09, "e12": 0.5, "e13": -0.28, "e14": -0.85, "e15": -2.56, "e16": -2.2, "e21": -2.16, "e22": 2.84, "e23": 0.15, "e24": -3.33, "e25": -0.36, "e26": -0.74, "e31": -0.32, "e32": -0.21, "e33": -1.81, "e34": 0.05, "e35": -0.42, "e36": -0.35}, "d_pC_per_N": {"d11": -12.1, "d12": 10.2, "d13": 0.3, "d14": -25.0, "d15": -38.1, "d16": -33.6, "d21": -24.5, "d22": 31.6, "d23": 1.2, "d24": -75.2, "d25": -5.8, "d26": -25.4, "d31": 1.1, "d32": 1.8, "d33": -9.3, "d34": 0.2, "d35": -5.6, "d36": -5.0}}, "ground_state": {"method": "r²SCAN", "program": "dft", "energy_above_hull_meV_per_atom": 87, "magnetic_order": "antiferromagnetic", "kind_of_order_is_decided_in_this_method": false}, "notes_on_the_results": {"notes": ["Elastic constants, with the atoms free and no field: C₁₁ = 164, C₁₂ = 50.9, C₁₃ = 70.1, C₂₂ = 158, C₂₃ = 55.6, C₃₃ = 214, C₄₄ = 51.2, C₅₅ = 62.9 and C₆₆ = 69.5 GPa, among others.", "The longitudinal e is largest in size along (x, y, z) = (0.75, 0.44, 0.49), at −5.06 C/m². Of that, +0.13 comes from the electrons with the atoms held, and −5.19 from the atoms' shifts.", "A plate's most nearly longitudinal thickness vibration has a coupling k² of up to 36.1%, with the plate's normal along (x, y, z) = (0.03, −0.88, 0.48). Along it, the static permittivity with the cell held is 31.1, and the stiffness against stretching is 145 GPa. A shear thickness vibration's k² is up to 55.1%, with the normal along (x, y, z) = (0.45, 0.89, 0.00). Its motion is along (x, y, z) = (0.54, −0.30, 0.78), with an e of 4.78 C/m² in size and a stiffness at zero field of 46.0 GPa. The static permittivity along that normal is 45.8.", "In a film that its substrate holds in the plane, the transverse coefficient e₃₁,f, which is the charge on its faces for a stretch in the plane, is up to 5.28 C/m² in size, with the film's normal along (x, y, z) = (0.65, 0.65, 0.39). With that normal, e₃₁,f is +5.27 C/m² for a stretch along (x, y, z) = (−0.30, 0.69, −0.66), against +1.93 for one across that. Of the +5.27, −0.28 comes from the electrons with the atoms held, and +5.55 from the atoms' shifts. The harvesting figure e₃₁,f²/ε is up to 43.7 GPa, with the normal along (x, y, z) = (0.66, 0.60, 0.46), where e₃₁,f is 5.20 C/m² in size and the film's relative permittivity is 69.8.", "In size, the largest longitudinal d is 50.0 pC/N, along (x, y, z) = (0.00, −0.90, 0.44). The largest voltage coefficient g of a plate with electrodes on its faces, which is d over the free crystal's permittivity, both along its normal, is 92.5 mV m/N, along (x, y, z) = (0.10, −0.75, 0.66). The largest shear coefficient of any cut is 107 pC/N in size, with the field along (x, y, z) = (0.46, 0.89, 0.00), and the shear in a plane that contains the field. The hydrostatic coefficient, which is the polarisation that an equal pressure on all sides gives, is 10.6 pC/N in size.", "A comparison in PBEsol, on the crystal relaxed again, gave no result. In PBEsol the crystal has no gap, so it screens a steady field completely. That relaxation, and any run in PBEsol with phonons or Berry phases, count in this record's times, but not in its values.", "The remaining notes are on the crystal's structure and ground state.", "The crystal's relaxation began in space group R3 with 19 atoms in the primitive cell, and didn't keep that symmetry.", "Against the structure on which the magnetic orders were first compared, the lowest one's relaxation strains the crystal by up to 1.3% and shifts atoms by up to 0.19 Å."]}, "run_times": {"this_property": ["r²SCAN finite-difference Γ-point phonons with their ground state (38 atoms, 60 k-points, spin-polarised): 1.7 h on 16 vCPUs (AMD EPYC).", "r²SCAN single point with Berry-phase polarisation, 128 runs (38 atoms, spin-polarised): from 63 s (112 k-points) to 8.7 min (225 k-points) on 16 vCPUs, summing to 4.2 h.", "HSE06 single point (38 atoms, 24 k-points, spin-polarised): 3.0 min on 16 vCPUs (AMD EPYC).", "HSE06 DFPT permittivity and Born charges with their ground state (38 atoms, 24 k-points, further k-points of its own for the field's response, spin-polarised): 14 min on 32 vCPUs (AMD EPYC).", "PBEsol single point, 2 runs (38 atoms, spin-polarised): 16 s (24 k-points) and 2.1 min (240 k-points) on 16 vCPUs (AMD EPYC).", "PBEsol relaxation, 3 runs (38 atoms, spin-polarised): from 71 s (96 k-points, 6 steps) to 2.4 min (54 k-points, 13 steps) on 16 vCPUs (AMD EPYC), summing to 5.9 min.", "PBEsol single point with band energies (38 atoms, 240 k-points, bands at 319 k-points, spin-polarised): 5.0 min on 16 vCPUs (AMD EPYC).", "Together these used 106 vCPU-hours."]}}